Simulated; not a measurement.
{"formula": "Ce2Th3PaP6", "space_group": "C2/m", "property": "relaxed structure and formation energy", "method": {"name": "r²SCAN", "program": "dft", "known_error": "On compounds of Pa to Cm in our tests, with or without rVV10, it missed over 50 measured formation enthalpies by 0.07 to 0.08 eV per atom and 147 volumes by 2.2% on average. Its competing phases and elements may have used any of our builds. Put on one zero, their energies agreed within 0.13 meV per atom in nine of ten, but about one magnetic run in fifty ended in another state."}, "notes": ["A learned potential took the relaxation's first steps, and DFT finished it. No distortion of lower symmetry was looked for, except any that an order of spins or orbitals brings, so the crystal may be unstable against one.", "The values with spin–orbit coupling rest on a further run, with no atom moved and the spins started along c. All the others leave it out. With Pa to Cm we haven't tested the coupling's effect on the formation energy against measurement, and it can differ much between functionals and between programs.", "The hull is built from a list of measured and predicted phases of these elements, in the same method. Most of those were relaxed by a learned potential and then loosely by DFT, which in a few left the potential's cell as it was.", "In our tests the cohesive energies of Th to Cm missed by up to 1 eV per atom.", "The states at the Fermi level are averaged over about 0.1 eV.", "A label such as Th1 counts that element's sites, in the structure's order.", "Our list of phases has no other structure of this formula, so none was compared.", "Few compounds of Pa have been made, so a missing competing phase is likelier than usual.", "r²SCAN leaves the 4f electron of trivalent Ce at the Fermi level, which can make an insulator a metal. A partly filled 4f shell has several states in r²SCAN, and a calculation can end in one that is up to 0.1 eV per atom above the lowest.", "Thorium and protactinium have no stable isotopes, so this crystal is radioactive.", "DFT can miss strong correlation in the 5f bands of protactinium, so the real states at the Fermi level may be quite different.", "r²SCAN can give a metal moments that are too large, or that the real one lacks, and can choose the wrong order.", "The moment on Ce is the spin alone, without the orbital moment, which opposes the spin and is usually larger."], "caution": "Some of these results are doubtful; see the notes after them.", "values": {"formation_energy_eV_per_atom": -1.7, "energy_above_hull_meV_per_atom": 17, "cohesive_energy_eV_per_atom": 6.07, "band_gap_eV": 0.0, "states_at_fermi_level_per_eV_per_atom": 0.74, "unenhanced_sommerfeld_coefficient_mJ_per_K2_per_mol_of_atoms": 1.74, "density_g_per_cm3": 7.76, "volume_Å3_per_atom": 24.85, "magnetic_order": "antiferromagnetic", "kind_of_order_is_decided_in_this_method": false, "net_moment_μB_per_formula_unit": 0.0, "formation_energy_with_spin_orbit_eV_per_atom": -1.706, "band_gap_with_spin_orbit_eV": 0.0, "states_at_fermi_level_with_spin_orbit_per_eV_per_atom": 0.78, "dimensions_of_bonding": 3, "is_polar": false, "nearest_neighbours_Å": {"Pa–P": 2.84, "Th–P": 2.91, "Ce–P": 2.93}, "neighbours": {"Ce": "6 P (4 at 2.93 and 2 at 2.94 Å) [CeP₆ octahedron]", "Th1": "6 P (4 at 2.91 and 2 at 2.99 Å) [ThP₆ octahedron]", "Th2": "6 P (2 at 2.91, 2 at 2.93 and 2 at 2.97 Å) [ThP₆ octahedron]", "Pa": "6 P (4 at 2.84 and 2 at 2.85 Å) [PaP₆ octahedron]", "P1": "1 Pa at 2.85 Å, 3 Th (2 at 2.93 and 1 at 2.99 Å) and 2 Ce at 2.94 Å", "P2": "1 Pa at 2.84 Å, 3 Th (2 at 2.91 and 1 at 2.97 Å) and 2 Ce at 2.93 Å"}, "lowest_mixture_of_other_formulas": [{"formula": "CeTh2P3", "space_group": "Immm", "share_of_atoms": 0.5, "formation_energy_eV_per_atom": -1.764, "structure_is_from": "Alexandria"}, {"formula": "CeThP2", "space_group": "R-3m", "share_of_atoms": 0.333, "formation_energy_eV_per_atom": -1.774, "structure_is_from": "Alexandria"}, {"formula": "PaP", "space_group": "Fm-3m", "share_of_atoms": 0.167, "formation_energy_eV_per_atom": -1.461, "structure_is_by_analogy": true}], "energy_above_that_mixture_meV_per_atom": 17}, "structure": {"cell": {"a": 7.157, "b": 12.395, "c": 7.134, "beta": 109.53}, "sites": [["Ce", "4g", 0, 0.1665, 0], ["Th", "2c", 0, 0, 0.5], ["Th", "4h", 0, 0.3302, 0.5], ["Pa", "2b", 0, 0.5, 0], ["P", "4i", 0.2597, 0, 0.2477], ["P", "8j", 0.2434, 0.3383, 0.245]], "relaxed_in": "r²SCAN", "before_relaxation": {"source": "a calculated one from the Alexandria database", "space_group": "C2/m", "cell": {"a": 7.1, "b": 12.295, "c": 7.075, "beta": 109.55}, "sites": [["Ce", "4g", 0, 0.1664, 0], ["Th", "2c", 0, 0, 0.5], ["Th", "4h", 0, 0.3314, 0.5], ["Pa", "2b", 0, 0.5, 0], ["P", "4i", 0.254, 0, 0.2432], ["P", "8j", 0.244, 0.3363, 0.2413]]}}, "notes_on_the_results": {"notes": ["Through its 6 P, Ce shares edges with 3 Ce, 6 Th and 3 Pa, and corners with 6 Th. Through its 6 P, each Th shares edges with 4 Ce, 6 Th and 2 Pa, and corners with 4 Ce and 2 Pa. Through its 6 P, Pa shares edges with 6 Ce and 6 Th, and corners with 6 Th.", "The formation energy is relative to fcc Ce, fcc Th, tetragonal Pa and black P (measured enthalpies usually start from red P or else from white P, which lies higher).", "The magnetic order is undecided, since the lowest states are too close to rank with confidence."]}, "run_times": {"relaxation_and_ground_state": ["The learned potential PET-MAD, first guess at the structure, which DFT may not use (12 atoms): 12 s on 4 vCPUs (AMD EPYC).", "r²SCAN single point, 2 runs (12 atoms): 23 s (5×5×5 k-mesh, light settings) and 30 s (36 k-points, spin-polarised) on 4 vCPUs (Intel Xeon).", "r²SCAN single point, 19 runs (spin-polarised): from 8 s (12 atoms, 5×5×5 k-mesh, light settings) to 3.8 min (24 atoms, 144 k-points) on 16 vCPUs, summing to 13 min.", "r²SCAN relaxation (12 atoms, 135 k-points, spin-polarised, 5 steps): 33 s on 16 vCPUs (Intel Xeon).", "r²SCAN single point with band energies (24 atoms, 144 k-points, bands at 148 k-points, spin-polarised): 74 s on 16 vCPUs (AMD EPYC).", "r²SCAN single point with density of states (24 atoms, 32 k-points, 256-point k-mesh for the density of states, spin-polarised): 40 s on 16 vCPUs (Intel Xeon).", "r²SCAN+SOC single point with density of states (24 atoms, 32 k-points, 256-point k-mesh for the density of states): 7.6 min on 16 vCPUs (Intel Xeon).", "Together these used 6.2 vCPU-hours."]}}